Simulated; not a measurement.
{"property": "hyperfine couplings of a paramagnetic defect, as ESR and ENDOR would see them", "host": "α-quartz SiO₂", "formula": "SiO2", "defect": "Mg on a site of Si next to Mg on a site of Si", "symbol": "Mg_Si–Mg_Si", "charge": -1, "spin_S": "1/2", "method": "Every coupling is calculated by DFT, and not measured, in the plane-wave PAW program VASP 6.6.1 (a patched build), with the tensors as in Szász, Hornos, Marsman and Gali (Phys. Rev. B 88, 075202). Each is under its method's name: the screened hybrid HSE06; DD-PBE0, an unscreened hybrid with a share of 1/ε∞ = 0.417 of exact exchange (with ε∞ from r²SCAN in our DFT code); the meta-GGA r²SCAN; or the GGA PBEsol. With less exact exchange a trapped carrier tends to spread further. The cell has 144 sites, on r²SCAN's lattice from our DFT code, with the Γ point alone, a cutoff of 405 eV and the PAW files Mg_pv, O and Si_GW. The starting structure and the spin came from an earlier search over sites, shapes and spins, in r²SCAN and HSE06 in our DFT code. HSE06 relaxed it at that spin, aiming at forces under 0.05 eV/Å. Each method was then made self-consistent at that one structure and spin, from HSE06's orbitals. The contact term includes VASP's perturbative term for the core's polarisation at O, which VASP finds with a GGA's potential in every method. It leaves out the frozen core's polarisation at Mg and Si. The calculation is scalar-relativistic, with no spin–orbit coupling, and so has no g shift and no orbital term. It has no vibrations either. Nuclear spins, moments and abundances are from EasySpin's table, after Stone (IAEA INDC(NDS)-0658 and 0650).", "lab_check": "For nuclei other than transition-metal guests' own, the method passed its check against 73 measured couplings of 45 centres: HSE06's median error in a coupling's size was 7%, with 65 within 30%. DD-PBE0's was 7%, r²SCAN's 10% and PBEsol's 19%. HSE06's median error in 16 measured quadrupole couplings' sizes was 8%, and 58 of 71 centres had the point group of their source's model. Signs weren't checked, and many of the measured values were read from abstracts or from others' tables. Another 8 measured centres have no finished calculation.", "known_error": "In tests in HSE06 on a few centres, the largest coupling of the atom with the most spin changed by up to 7% in a cell twice as large (5 centres, in SiC, AlN, Si₃N₄ and HfO₂), by up to 3% with a higher cutoff and finer grids (9 centres), and by under 1% when relaxed further (10). In the first two of those tests, weaker couplings changed by up to 11% and 6%. All of those were at the Γ point. For five more centres in smaller cells of InGaZnO₄, In₂O₃ and ZnO, three of them at a mean-value point, the higher cutoff and finer grids changed none by over 4%. In narrower gaps the spin reaches further, and the errors are larger: for Se⁺ in Si, in PBEsol, 512 sites on a mesh changed the nearest Si's coupling by about 20%, and a weaker one by over a factor of two. Each PAW file was tested on a few small radicals or free ions, against all-electron X2C in PySCF in the same functional, with the coupling's operator by our own code. Each isotope below has VASP's error in a for the worst test with s-like spin, and for the worst with pure p or d spin, whose a comes from polarisation alone, where there was such a test. Those errors are percentages of the all-electron HSE06 value, and a positive one lies on the side away from zero. With p or d spin, much of r²SCAN's and PBEsol's difference from HSE06 in a is this error in the core's treatment, so b and the atoms' spins compare the functionals more fairly. The field gradients weren't tested in that way. Quadrupole couplings of B, Zn, Ga, Ge and In may be somewhat off. Searching 61 defects again, with three times the random moves, found a lower state at 7 of their 183 stable charges (4%).", "definitions": "Couplings are for H = S·A·I, with the state's whole spin S, and include the sign of the isotope's magnetic moment. The isotropic part a is the contact term. The axial part b is half of the dipolar principal value of largest size, so an axial tensor has a + 2b along its axis and a − b across it. At g = 2, 28.0 MHz splits a line by 1 mT. Vzz is the electric field gradient's principal value of largest size, and η is |Vxx − Vyy|/|Vzz|. In the methods other than HSE06, b and Vzz are from the principal values whose axes lie nearest to HSE06's. An atom's spin is the net spin, in electrons, of all the space that is nearer to it than to any other atom, so a vacancy's is shared among its neighbours. The parts by angular momentum are those within its PAW sphere, which misses much of a diffuse orbital and can take in some of a neighbour's. Places are in Å from the defect's middle. They and the axes are in the Cartesian frame of the primitive cell below. A small v is a vacancy.", "structure_in_HSE06": {"in_words": "One O lies between the sites, with 1 O at 1.32 Å and 1 Mg at 2.25 Å. One Mg lies between the sites, with 4 O at 1.84 to 2.20 Å. One Mg lies between the sites, with 4 O at 1.83 to 2.25 Å. A 4-fold site of Si is empty, 1.44 Å from the O, 4.32 Å from the Mg and 1.22 Å from the Mg. A 4-fold site of Si is empty, 3.30 Å from the O, 1.34 Å from the Mg and 2.09 Å from the Mg. A 2-fold site of O is empty, 1.74 Å from the O, 2.94 Å from the Mg and 1.20 Å from the Mg. A host's atom between the sites, with an empty site beside it, has sometimes just swung aside, with its bonds whole.", "atoms_as_element_x_y_z_spin": ["O -0.91 -1.35 1.24 0.69", "Mg 1.90 0.85 -1.72 0.00", "Mg -0.75 0.58 0.10 0.00", "O -2.23 -1.42 1.35 0.26", "O -0.99 1.04 1.91 0.03", "O 0.19 1.65 -1.31 0.00", "O 1.23 -0.81 -2.29 0.00", "O 2.65 0.67 -0.06 0.00", "O -2.39 0.52 -0.71 0.00", "O 3.52 1.04 -3.19 0.00"]}, "spin_on_all_atoms_by_element": {"HSE06": {"Mg": 0.0, "O": 1.0, "Si": 0.01}, "DD-PBE0": {"Mg": 0.0, "O": 1.0, "Si": 0.0}, "r²SCAN": {"Mg": 0.0, "O": 1.0, "Si": 0.01}, "PBEsol": {"Mg": 0.0, "O": 0.99, "Si": 0.01}}, "isotopes": {"¹⁷O": {"I": "5/2", "γ/2π_MHz/T": -5.774, "Q_barn": -0.0256, "natural_abundance_percent": 0.038, "tests_on_radicals": {"with s-like spin": {"all_electron_a_in_HSE06_MHz": -275, "VASP's_error_percent": {"HSE06": 3, "r²SCAN": 15, "PBEsol": 6}}, "with pure p spin": {"all_electron_a_in_HSE06_MHz": -58.8, "VASP's_error_percent": {"HSE06": 5, "r²SCAN": 69, "PBEsol": 19}}, "VASP's_error_in_b_in_HSE06_percent": 2}}, "²⁵Mg": {"I": "5/2", "γ/2π_MHz/T": -2.608, "Q_barn": 0.199, "natural_abundance_percent": 10.0, "tests_on_radicals": {"with s-like spin": {"all_electron_a_in_HSE06_MHz": -177, "VASP's_error_percent": {"HSE06": 0, "r²SCAN": -6, "PBEsol": 0}}, "VASP's_error_in_b_in_HSE06_percent": 1}}, "²⁹Si": {"I": "1/2", "γ/2π_MHz/T": -8.465, "natural_abundance_percent": 4.6832, "tests_on_radicals": {"with s-like spin": {"all_electron_a_in_HSE06_MHz": -416, "VASP's_error_percent": {"HSE06": 1, "r²SCAN": -5, "PBEsol": 2}}, "with pure p spin": {"all_electron_a_in_HSE06_MHz": -145, "VASP's_error_percent": {"HSE06": 3, "r²SCAN": -15, "PBEsol": 8}}, "VASP's_error_in_b_in_HSE06_percent": -1}}}, "about_the_shells": "No symmetry was imposed on the runs. The approximate point group has those of the crystal's operations that keep the nearby atoms within 0.07 Å (0.2 Å in a flexible network, if its bonds match), and the main spins and their couplings within 15%, in HSE06 or on a mesh if one was run. Spins and tensors are averaged over it, since the supercell and its k-point often have less symmetry than the defect. Where they split like nuclei by more than that, the group found is too low. A shell is the nuclei of one element that lie about as far from the defect's middle and whose principal values match within about 5% of the largest, by symmetry or by chance. Its values are their mean, and its place, neighbours and axis are those of one of them. Only the defect's own atoms, those with the most spin and the most strongly coupled are given, and none that lies nearly as close to the defect's image in the next cell. The values are for one frozen structure, whose spin can be gathered on fewer atoms than ESR finds. A real centre that hops or tunnels between like distortions shows their average, and one on another of the host's sites may differ.", "approximate_point_group": "C1", "shells": [{"nucleus": "¹⁷O", "count": 1, "role": "the defect's own and the one with the most spin in HSE06", "place_Å": "-0.91 -1.35 1.24", "neighbours": "1 O at 1.32 Å and 1 Mg at 2.25 Å", "spin_on_each_atom": {"HSE06": 0.685, "DD-PBE0": 0.73, "r²SCAN": 0.658, "PBEsol": 0.609}, "spin_in_its_sphere_in_HSE06": {"s": 0.011, "p": 0.578}, "isotropic_a_MHz": {"HSE06": -51.5, "DD-PBE0": -71.0, "r²SCAN": -87.8, "PBEsol": -22.2}, "core's_part_of_a_in_HSE06_MHz": 99.4, "axial_b_MHz": {"HSE06": -119, "DD-PBE0": -126, "r²SCAN": -116, "PBEsol": -104}, "principal_values_in_HSE06_MHz": [-290, 68.3, 67.0], "axis_of_b_in_HSE06": "0.02 0.84 0.54", "quadrupole_coupling_eQVzz/h_MHz": {"HSE06": 18.9, "DD-PBE0": 19.6, "r²SCAN": 18.5, "PBEsol": 17.3}, "η_in_HSE06": 0.64}, {"nucleus": "²⁵Mg", "count": 1, "role": "the defect's own", "place_Å": "-0.75 0.58 0.10", "from_the_nearest_atom_with_the_most_spin_Å": 2.25, "neighbours": "4 O at 1.83 to 2.25 Å", "spin_on_each_atom": {"HSE06": -0.003, "DD-PBE0": -0.003, "r²SCAN": -0.004, "PBEsol": -0.003}, "spin_in_its_sphere_in_HSE06": {"s": -0.001, "p": -0.001}, "isotropic_a_MHz": {"HSE06": 1.57, "DD-PBE0": 1.56, "r²SCAN": 1.73, "PBEsol": 1.74}, "axial_b_MHz": {"HSE06": -0.27, "DD-PBE0": -0.28, "r²SCAN": -0.25, "PBEsol": -0.25}, "principal_values_in_HSE06_MHz": [1.86, 1.83, 1.03], "axis_of_b_in_HSE06": "0.24 0.79 -0.57", "quadrupole_coupling_eQVzz/h_MHz": {"HSE06": 19.1, "DD-PBE0": 19.3, "r²SCAN": 18.7, "PBEsol": 17.6}, "η_in_HSE06": 0.76}, {"nucleus": "²⁵Mg", "count": 1, "role": "the defect's own", "place_Å": "1.90 0.85 -1.72", "from_the_nearest_atom_with_the_most_spin_Å": 4.64, "neighbours": "4 O at 1.84 to 2.20 Å", "spin_on_each_atom": {"HSE06": 0.0, "DD-PBE0": 0.0, "r²SCAN": 0.0, "PBEsol": 0.0}, "isotropic_a_MHz": {"HSE06": 0.0, "DD-PBE0": 0.0, "r²SCAN": 0.0, "PBEsol": 0.0}, "axial_b_MHz": {"HSE06": -0.04, "DD-PBE0": -0.04, "r²SCAN": -0.04, "PBEsol": -0.04}, "principal_values_in_HSE06_MHz": [-0.08, 0.04, 0.04], "quadrupole_coupling_eQVzz/h_MHz": {"HSE06": 13.2, "DD-PBE0": 13.2, "r²SCAN": 13.3, "PBEsol": 12.8}, "η_in_HSE06": 0.73}, {"nucleus": "¹⁷O", "count": 1, "place_Å": "-2.23 -1.42 1.35", "from_the_nearest_atom_with_the_most_spin_Å": 1.32, "neighbours": "1 O at 1.32 Å and 1 Si at 1.70 Å", "spin_on_each_atom": {"HSE06": 0.261, "DD-PBE0": 0.235, "r²SCAN": 0.267, "PBEsol": 0.28}, "spin_in_its_sphere_in_HSE06": {"s": 0.005, "p": 0.211}, "isotropic_a_MHz": {"HSE06": -28.2, "DD-PBE0": -36.9, "r²SCAN": -40.7, "PBEsol": -12.2}, "core's_part_of_a_in_HSE06_MHz": 38.7, "axial_b_MHz": {"HSE06": -49.8, "DD-PBE0": -47.1, "r²SCAN": -49.8, "PBEsol": -49.8}, "principal_values_in_HSE06_MHz": [-128, 23.8, 19.4], "axis_of_b_in_HSE06": "0.02 0.87 0.49", "quadrupole_coupling_eQVzz/h_MHz": {"HSE06": -13.7, "DD-PBE0": -14.3, "r²SCAN": -13.7, "PBEsol": -12.8}, "η_in_HSE06": 0.31}, {"nucleus": "¹⁷O", "count": 1, "place_Å": "-0.99 1.04 1.91", "from_the_nearest_atom_with_the_most_spin_Å": 2.49, "neighbours": "1 Si at 1.56 Å and 1 Mg at 1.88 Å", "spin_on_each_atom": {"HSE06": 0.034, "DD-PBE0": 0.024, "r²SCAN": 0.05, "PBEsol": 0.069}, "spin_in_its_sphere_in_HSE06": {"s": 0.002, "p": 0.029}, "isotropic_a_MHz": {"HSE06": -14.1, "DD-PBE0": -13.7, "r²SCAN": -18.9, "PBEsol": -15.5}, "core's_part_of_a_in_HSE06_MHz": 4.61, "axial_b_MHz": {"HSE06": -6.02, "DD-PBE0": -4.64, "r²SCAN": -8.49, "PBEsol": -10.7}, "principal_values_in_HSE06_MHz": [-26.2, -8.36, -7.87], "axis_of_b_in_HSE06": "-0.44 0.90 0.09", "quadrupole_coupling_eQVzz/h_MHz": {"HSE06": -2.24, "DD-PBE0": -2.33, "r²SCAN": -1.93, "PBEsol": -2.0}, "η_in_HSE06": 0.2}, {"nucleus": "²⁹Si", "count": 1, "place_Å": "-2.94 -2.06 2.75", "from_the_nearest_atom_with_the_most_spin_Å": 2.63, "neighbours": "4 O at 1.60 to 1.70 Å", "spin_on_each_atom": {"HSE06": 0.003, "DD-PBE0": 0.002, "r²SCAN": 0.002, "PBEsol": 0.005}, "spin_in_its_sphere_in_HSE06": {"s": -0.001, "p": -0.002, "d": 0.002}, "isotropic_a_MHz": {"HSE06": 9.38, "DD-PBE0": 9.78, "r²SCAN": 11.9, "PBEsol": 9.64}, "axial_b_MHz": {"HSE06": -0.72, "DD-PBE0": -0.68, "r²SCAN": -0.64, "PBEsol": -0.68}, "principal_values_in_HSE06_MHz": [10.4, 9.83, 7.94], "axis_of_b_in_HSE06": "0.52 0.71 -0.48"}, {"nucleus": "²⁹Si", "count": 1, "place_Å": "-0.30 2.18 2.72", "from_the_nearest_atom_with_the_most_spin_Å": 3.88, "neighbours": "4 O at 1.56 to 1.64 Å", "spin_on_each_atom": {"HSE06": 0.002, "DD-PBE0": 0.001, "r²SCAN": 0.003, "PBEsol": 0.004}, "spin_in_its_sphere_in_HSE06": {"p": 0.001, "d": 0.001}, "isotropic_a_MHz": {"HSE06": -2.57, "DD-PBE0": -1.78, "r²SCAN": -3.23, "PBEsol": -4.04}, "axial_b_MHz": {"HSE06": -0.59, "DD-PBE0": -0.49, "r²SCAN": -0.75, "PBEsol": -0.87}, "principal_values_in_HSE06_MHz": [-3.75, -2.13, -1.81], "axis_of_b_in_HSE06": "0.69 0.51 0.51"}, {"nucleus": "²⁹Si", "count": 1, "place_Å": "-1.40 4.39 4.47", "from_the_nearest_atom_with_the_most_spin_Å": 6.6, "neighbours": "4 O at 1.60 to 1.61 Å", "spin_on_each_atom": {"HSE06": 0.0, "DD-PBE0": 0.0, "r²SCAN": 0.0, "PBEsol": 0.0}, "isotropic_a_MHz": {"HSE06": -0.49, "DD-PBE0": -0.28, "r²SCAN": -0.88, "PBEsol": -1.27}, "axial_b_MHz": {"HSE06": -0.09, "DD-PBE0": -0.07, "r²SCAN": -0.11, "PBEsol": -0.14}, "principal_values_in_HSE06_MHz": [-0.66, -0.43, -0.38], "axis_of_b_in_HSE06": "-0.06 0.81 0.58"}], "agreement_between_methods": {"about": "Each is against HSE06. The overlap is 1 − Σ|s − s′|/Σ(|s| + |s′|) over all atoms, and is 1 where their spins are the same. The counts and the mean are over the shells above that have a principal value of 5 MHz or more in HSE06, and the mean is of the changes' sizes, in the principal value whose axis lies nearest to that of HSE06's largest.", "DD-PBE0": {"overlap_of_the_atoms'_spins": 0.96, "shells_with_the_same_sign_of_a": "4 of 4", "same_strongest_shell": true, "mean_change_in_the_largest_principal_value_percent": 7}, "r²SCAN": {"overlap_of_the_atoms'_spins": 0.97, "shells_with_the_same_sign_of_a": "4 of 4", "same_strongest_shell": true, "mean_change_in_the_largest_principal_value_percent": 20}, "PBEsol": {"overlap_of_the_atoms'_spins": 0.92, "shells_with_the_same_sign_of_a": "4 of 4", "same_strongest_shell": true, "mean_change_in_the_largest_principal_value_percent": 19}}, "host_crystal": {"space_group": "P3_221", "primitive_cell_Å": ["4.9192 0.0000 0.0000", "-2.4596 4.2602 0.0000", "0.0000 0.0000 5.4160"], "supercell_matrix": [[-2, 1, 0], [-2, -3, 0], [2, 1, 2]], "nearest_image_Å": 13}, "run_times": ["a rough start in PBEsol or PBEsol+U, an HSE06 relaxation, and the couplings in HSE06 and then in the three other methods, in VASP (144 atoms): 6,793 s on 16 vCPUs (AMD EPYC)."]}